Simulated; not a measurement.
{"formula": "CsCl", "space_group": "Pm-3m", "property": "sound speeds, the Debye temperature, and rough estimates of the thermal conductivity", "method": {"name": "Christoffel's equation for sound, starting from the crystal as relaxed in AM05", "program": "VASP 6.6.1", "run_in": "AM05", "by_quantity": ["Debye temperature, longitudinal speed of sound, transverse speed of sound: AM05, from the elastic constants"], "in_general": "The elastic constants, from strained cells in the ground state's own method, give the speeds and the Debye temperature. Cahill's model gives the conductivity of a glass, and Slack's formula a rough one for the crystal, with no scattering calculated and the anharmonicity guessed from Poisson's ratio. In our test on 51 measured crystals, with r²SCAN's elastic constants, Slack's was typically off by a factor of 2.6, either way. The ground state's own program gives the stresses. Our own scripts fit the elastic constants to them, and apply the published formulas."}, "structure": {"cell": {"a": 4.158}, "sites": [["Cs", "1a", 0, 0, 0], ["Cl", "1b", 0.5, 0.5, 0.5]], "relaxed_in": "AM05", "starting_structure": "a measured one from the Crystallography Open Database"}, "values": {"longitudinal_sound_speed_of_a_polycrystal_in_km/s": 2.52, "shear_sound_speed_of_a_polycrystal_in_km/s": 1.42, "Debye_mean_of_the_sound_speeds_in_km/s": 1.54, "highest_sound_speed_in_any_direction_in_km/s": 2.9, "lowest_sound_speed_in_any_direction_in_km/s": 1.16, "acoustic_impedance_of_a_polycrystal_in_MRayl": 9.8, "Debye_temperature_from_the_elastic_constants_in_K": 139, "least_lattice_thermal_conductivity_at_300_K_by_Cahill's_model_in_W/(m_K)": 0.27, "lattice_thermal_conductivity_at_300_K_by_Slack's_formula_in_W/(m_K)": 2.0}, "notes_on_the_results": {"notes": ["Sound, from the elastic constants by VASP's AM05: in a polycrystal 2.52 km/s lengthwise and 1.42 in shear, from a bulk modulus of 14.2 GPa, a shear modulus of 7.9 GPa and a density of 3.89 g/cm³. Its acoustic impedance is 9.8 MRayl.", "The three waves' speeds in km/s are 2.90, 1.16 and 1.16 along a. Over all directions they range from 1.16 to 2.90.", "Debye temperature: 139 K, from a mean speed of 1.54 km/s, which is over the single crystal's directions and weights the slowest waves most.", "Cahill's model gives 0.27 W/(m K) at 300 K for the conductivity that its lattice would have as a glass, which is roughly the least that it could have.", "Slack's formula gives 2 W/(m K) at 300 K, for 2 atoms in the primitive cell and a Grüneisen parameter of 1.58, which is only guessed from Poisson's ratio, 0.27. No scattering of phonons was calculated."]}, "run_times": {"this_calculation": ["The learned potential PET-OMat, finite-difference Hessian to precondition DFT's relaxation, 2 runs (2 atoms): 2 s each on 4 vCPUs (AMD EPYC).", "VASP, AM05 relaxation in a fixed cell for the elastic constants, 2 runs (2 atoms, 256 k-points, 1 step): 16 to 18 s each on 16 vCPUs (Intel Xeon).", "Together these used 9.3 vCPU-minutes."]}}